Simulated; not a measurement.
{"subject": "Diffusion of one Al adatom on α-quartz SiO₂(0001) with 9.7 geminal silanols per nm²", "series": ["Adatoms on α-quartz SiO₂(0001) with 9.7 geminal silanols per nm², in which the adatom changes"], "substrate": "The cell has H₂₈O₈₄Si₃₅ and one adatom, in 12.88 × 12.88 Å at 120°, and is 24.8 Å high. The slab was cut from the bulk crystal, with five planes of Si. Its lowest layers are held at the bulk's places, and their cut bonds are capped with OH. Its top was annealed with the learned potential PET-MAD-S 1.6, and r²SCAN+rVV10 then chose among several forms. Its lattice constants are r²SCAN+rVV10's. The clean slab was relaxed in each semilocal method, also from one random shake, which found nothing lower by over 0.02 eV.", "method": {"r²SCAN+rVV10": "Plane-wave PAW in the DFT code, with a cutoff of 570 eV (the middle of a smooth one), 2 × 2 k-points centred on Γ, Gaussian smearing of 0.01 eV extrapolated to zero, and a dipole correction. Spin is collinear, with a free moment. Each site and saddle is converged to 0.03 eV/Å on DFT's own forces, and each saddle's DFT curvature along its path is negative or nearly zero, unless a doubt says otherwise. Forces had an SCF tolerance of 1e-6 eV an atom, which is looser than the default. Each energy had the default, and the program's search for lower electronic states.", "rev-vdW-DF2": "Converged in the same way in the same cell, with a cutoff of 510 eV. Its points began at r²SCAN+rVV10's, and it had no search of its own for other sites or paths.", "PBEsol": "Converged in the same way in the same cell, with a cutoff of 510 eV. Its points began at r²SCAN+rVV10's, and it had no search of its own for other sites or paths.", "HSE06+D3(BJ)": "Single points on r²SCAN+rVV10's structures, at 510 eV, with the search for lower electronic states. D3 has its published weights, under which its coefficients can jump along a path, so the barriers are HSE06's without it. Only each route's highest saddle was repeated.", "search": "The learned potential PET-MAD-S v1.6.0, corrected to this case's 319 r²SCAN+rVV10 points, proposed the structures. From 14 unlike places it found 64 sites and traced 72 paths between sites. Exchange with the surface's atoms isn't covered. Every energy here is DFT's, but which sites a saddle joins, and the stability of each point in other directions, rest on that corrected potential. Two uncorrected potentials also relaxed starts on and between the surface's caps. DFT tried 4 proposals of theirs, which gave no site under the lowest until then. Routes that stop at a minimum beneath the surface weren't sought.", "left_out": "The energies have no zero-point or thermal part, and no spin–orbit coupling. The cell is neutral, and the surface has no defects but those named."}, "known_errors": ["Against 87 measured barriers on flat faces, mostly of metals, r²SCAN+rVV10's median error is 26% (0.08 eV), more often too high than too low, which misses our mark of 20%. Between cases that share an adatom or a substrate and differ by over 0.1 eV, it has the right order in 169 of 186 pairs, with a mean error of 47% of the mean difference. The measurements have errors too, and those of different laboratories sometimes differ severalfold. Only 9 of them aren't on metals (Ge(001), Si(001), TiO2(110), graphene), and there the median error is 31% (0.09 eV), or 26% in PBEsol.", "Against 26 measured adsorption energies of metal atoms, nearly all on metals, r²SCAN+rVV10's median error is 26% (0.53 eV; always guessing the measured median gives 15%), and it binds too strongly in 21. That misses our mark of 10%.", "A harder search from other starts, begun on another potential, was made for 19 random cases of this sort (4 slower ones, on the less symmetric faces above all, had not ended, and may do worse). It changed 1 of 18 barriers by over 0.03 eV (+0.12 eV), and 3 more had a value in only one of the searches. Rearranged structures are only met by chance, and it met one over 0.1 eV below the usual search's lowest in 4 of those cases. In one its lowest site was 0.1 eV (3%) lower.", "Thicker or wider slabs of this sort weren't tried with an adatom."], "meanings": "An adsorption energy is from the clean slab and the free atom, and is negative where the atom binds. A barrier for hopping is the highest saddle on the lowest route that was found from the adatom's lowest site to a copy of it, less that site's energy. A structure counts as rearranged, and not as a site, if an atom of the slab has left its place, or if the adatom lies over 2 Å below where it would touch the slab from above (by covalent radii). The capping O isn't counted in that height, so a site may lie between the caps or under them. At a site no such O has come off the slab. Hydrogen isn't counted in that height, and at a site the hydrogens may have turned, and one may have left its atom, by up to 4.2 Å.", "doubts": ["Some of these results are doubtful; see the notes after them."], "energies_eV": {"adsorption energy at the search's lowest site, which is only metastable": {"r²SCAN+rVV10": -2.702, "rev-vdW-DF2": -2.316, "PBEsol": -2.336, "HSE06+D3(BJ)": -2.484}, "adsorption energy in a structure with a surface bond to H opened": {"r²SCAN+rVV10": -3.235, "rev-vdW-DF2": -2.835, "PBEsol": -2.832}}, "not_found": ["r²SCAN+rVV10 has no barrier for hopping in the easiest direction, as its search ended with no route whose site and highest saddle it had both matched to converged ones."], "agreement_between_methods": ["The adsorption energy spans 0.386 eV among these 4 methods, or 16% of their mean size.", "The adsorption energy in a structure with a surface bond to H opened spans 0.403 eV among these 3 methods, or 14% of their mean size.", "They agree on the sign of each energy that more than one of them gives."], "sites_and_saddles_in_r²SCAN+rVV10": {"lowest site": {"nearest_neighbours_A": "1 H at 1.60, 1 O at 1.77, 1 O at 1.93", "height_over_the_clean_slab's_outermost_atom_A": 1.04, "most_displaced_atom_of_the_slab_but_any_H_that_keeps_its_bond": "H, by 2.35 Å, with its neighbours 1 Al at 1.60 Å", "adatom's_Bader_charge_e": 1.69, "adatom's_Hirshfeld_moment_muB": 0.75, "cell's_moment_muB": 1.0, "highest_filled_and_lowest_empty_level_at_the_sampled_k_points_from_the_vacuum_eV": {"r²SCAN+rVV10": [-4.33, -2.18], "HSE06+D3(BJ)": [-4.63, -2.0]}, "atoms_around_the_adatom_A": "Al 0.00 0.00 0.00; H 1.45 -0.43 0.52; O 0.25 1.19 -1.29; O -0.47 -1.55 -1.04; H -1.44 -1.72 -1.15; H 2.35 1.65 -1.01; Si -0.37 2.44 -2.03; Si 0.53 -2.41 -2.09; O 1.76 -1.47 -2.52; O -1.39 3.28 -1.05; O -2.80 0.21 -2.56; O 3.30 1.87 -1.05; O -3.21 -1.96 -1.35; O 1.15 -3.70 -1.41; O -1.23 2.10 -3.38"}, "structure with a surface bond to H opened": {"found": "Apart from the search, by a relaxation that began with the atom inside such a bond. Here one O–H bond has gone from 0.98 to 2.69 Å, with that H 1.63 Å from the adatom. Any other method relaxed this structure.", "nearest_neighbours_A": "1 H at 1.63, 1 O at 1.74, 1 O at 1.94", "height_over_the_clean_slab's_outermost_atom_A": 1.02, "most_displaced_atom_of_the_slab_but_any_H_that_keeps_its_bond": "H, by 2.29 Å, with its neighbours 1 Al at 1.63 Å", "adatom's_Hirshfeld_moment_muB": 0.76, "atoms_around_the_adatom_A": "Al 0.00 0.00 0.00; H 1.58 -0.25 0.29; O -0.08 1.13 -1.31; O -0.48 -1.61 -0.96; H -1.45 -1.75 -1.08; H 2.69 1.21 -0.41; Si 0.49 -2.43 -2.06; Si -0.54 2.46 -2.03; O 1.69 -1.47 -2.52; O -2.87 0.18 -2.53; O -1.40 3.46 -1.06; O 3.41 1.68 -0.87; O -3.28 -2.01 -1.37; O 1.23 -3.67 -1.35; H -2.35 3.25 -0.99"}}, "clean_surface": {"band_edges_on_a_Γ_centred_3x3_mesh_from_the_vacuum_eV": {"r²SCAN+rVV10": [-8.37, -1.91], "HSE06+D3(BJ)": [-9.29, -1.64]}, "the_same_at_the_k_points_of_the_adatom's_runs,_which_can_miss_the_edges": {"r²SCAN+rVV10": [-8.36, -1.91], "HSE06+D3(BJ)": [-9.28, -1.64]}}, "free_atom": {"moment_muB": {"r²SCAN+rVV10": 1.0, "rev-vdW-DF2": 1.0, "PBEsol": 1.0, "HSE06+D3(BJ)": 1.0}}, "notes_on_the_results": {"doubts": ["The search's lowest site has opened a bond of the surface's caps. A separate start, with the atom inside one of the surface's bonds to H, ended with one O–H bond open, 0.53 eV lower in r²SCAN+rVV10. So any barriers are those of a metastable adatom, and the barrier to that reaction wasn't calculated.", "The search in r²SCAN+rVV10 stopped at its limit of paths or time, with rival routes untraced, so a barrier may be too high.", "At the lowest site one O–H bond has gone from 0.98 to 2.71 Å, with that H 1.60 Å from the adatom. So the adsorption energy includes a partial or whole reaction with the surface, and a hop may break and remake such bonds.", "At the lowest site an atom far from the adatom has moved by 0.4 Å, so its energy probably depends on the cell's size."]}, "run_times": ["r²SCAN+rVV10 relaxation of a clean slab (147 atoms): 150 s on 16 vCPUs (AMD EPYC).", "search for sites and paths on the learned potential PET-MAD-S v1.6.0 (148 atoms): 9,188 s on 16 vCPUs (AMD EPYC).", "r²SCAN+rVV10 single points that steer the search in the DFT code, 50 runs (148 atoms): 67 to 653 s each on 16 vCPUs (AMD EPYC, Intel Xeon, Intel Xeon 6975P-C, Intel Xeon Platinum 8259CL, Intel Xeon Platinum 8488C).", "search for sites and paths on the learned potential PET-MAD-S v1.6.0, corrected to the DFT points so far, 9 runs (148 atoms): 11,039 to 21,155 s each on 16 vCPUs (AMD EPYC, Intel Xeon).", "r²SCAN+rVV10 points that settle a minimum, and its search for lower states, in the DFT code, 2 runs (148 atoms): 2,226 to 3,741 s each on 16 vCPUs (Intel Xeon).", "r²SCAN+rVV10 points that settle a saddle, and its search for lower states, in the DFT code, 4 runs (148 atoms): 444 to 745 s each on 16 vCPUs (AMD EPYC).", "search for sites between the caps, on the learned potential PET-MAD-S v1.6.0 (148 atoms): 296 s on 16 vCPUs (AMD EPYC).", "search for sites between the caps, on the learned potential PET-OMat-S v1.0.0 (148 atoms): 347 s on 16 vCPUs (AMD EPYC).", "r²SCAN+rVV10 single points that steer the search in the DFT code, 18 runs (148 atoms): 12 to 27 s each on one H100.", "r²SCAN+rVV10 points that settle a minimum, and its search for lower states, in the DFT code, 8 runs (148 atoms): 61 to 118 s each on one H100.", "r²SCAN+rVV10 points that settle a saddle, and its search for lower states, in the DFT code, 14 runs (148 atoms): 43 to 117 s each on one H100.", "r²SCAN+rVV10 single point of a clean slab, with the search for lower states, in the DFT code (147 atoms): 100 s on 16 vCPUs (AMD EPYC).", "r²SCAN+rVV10 states of a free atom in the DFT code (1 atoms): 332 s on 8 vCPUs (AMD EPYC).", "r²SCAN+rVV10 single point of a clean slab, for its band edges, in the DFT code (147 atoms): 8 s on one H200.", "rev-vdW-DF2 relaxation of a clean slab, 2 runs (147 atoms): 79 to 175 s each on 16 vCPUs (AMD EPYC).", "rev-vdW-DF2 points that settle a minimum, and its search for lower states, in the DFT code, 2 runs (148 atoms): 54 to 65 s each on one H100.", "PBEsol relaxation of a clean slab, 2 runs (147 atoms): 68 to 172 s each on 16 vCPUs (AMD EPYC).", "PBEsol points that settle a minimum, and its search for lower states, in the DFT code, 2 runs (148 atoms): 58 to 77 s each on one H100.", "rev-vdW-DF2 single point of a clean slab, with the search for lower states, in the DFT code (147 atoms): 112 s on 16 vCPUs (AMD EPYC).", "rev-vdW-DF2 states of a free atom in the DFT code (1 atoms): 164 s on 8 vCPUs (AMD EPYC).", "PBEsol single point of a clean slab, with the search for lower states, in the DFT code (147 atoms): 172 s on 16 vCPUs (AMD EPYC).", "PBEsol states of a free atom in the DFT code (1 atoms): 78 s on 8 vCPUs (AMD EPYC).", "HSE06+D3(BJ) single point of a clean slab, with the search for lower states, in the DFT code (147 atoms): 44 s on one H100.", "HSE06+D3(BJ) states of a free atom in the DFT code (1 atoms): 80 s on 8 vCPUs (AMD EPYC).", "HSE06+D3(BJ) single point of a clean slab, for its band edges, in the DFT code (147 atoms): 13 s on one H100.", "HSE06+D3(BJ) single points, with the search for lower states, in the DFT code (148 atoms): 46 s on one H100."]}